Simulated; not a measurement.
{"formula": "Pd2Ga", "space_group": "Pnma", "property": "relaxed structure and ground state", "method": {"name": "LAK", "program": "VASP 6.6.1", "in_general": "The crystal is relaxed with density functional theory in VASP, a plane-wave PAW code, using LAK, a meta-GGA functional, with spin. DFT starts from a learned potential's guess (PET-MAD or PET-OMat) where that lies near the starting structure, and from the starting structure too where the guess goes far. A few collinear magnetic orders are tried wherever a moment survives, and the relaxation keeps the starting symmetry unless such an order lowers it. All this is at 0 K, for perfectly ordered crystals, without zero-point energy, spin–orbit coupling, a Hubbard U or long-range dispersion forces. VASP gives the energies, forces and stresses, and our own optimiser moves the atoms and the cell, with the stress corrected for the finite cutoff."}, "structure": {"cell": {"a": 5.736, "b": 4.134, "c": 7.929}, "sites": [["Pd", "4c", 0.0393, 0.25, 0.2025], ["Pd", "4c", 0.162, 0.25, 0.5652], ["Ga", "4c", 0.2128, 0.25, 0.8896]], "relaxed_in": "LAK", "starting_structure": "a measured one from the Crystallography Open Database", "before_relaxation": {"space_group": "Pnma", "cell": {"a": 5.483, "b": 4.056, "c": 7.786}, "sites": [["Pd", "4c", 0.0429, 0.25, 0.2106], ["Pd", "4c", 0.1651, 0.25, 0.5666], ["Ga", "4c", 0.2016, 0.25, 0.8932]]}}, "values": {"volume_Å3_per_atom": 15.67, "density_g_per_cm3": 9.98, "formation_energy_eV_per_atom": -0.563, "band_gap_eV": 0.0, "magnetic_order": "none"}, "measured": ["Measured at 295 K: a = 5.483 Å, b = 4.056 Å and c = 7.786 Å (Kovnir et al., Zeitschrift für Kristallographie - New Crystal Structures 223, 7, 2008; COD 8102983). The relaxed volume is 8.6% larger. In the measured cell, the relaxed fractional coordinates put every atom within 0.07 Å of its measured place."], "notes_on_the_results": {"notes": ["Relaxed Pd₂Ga: space group Pnma, 12 atoms in the primitive cell, 15.67 Å³ per atom, 9.98 g/cm³", "Neighbours: Pd1 has 5 Ga (2 at 2.63, 1 at 2.67 and 2 at 2.91 Å) and 8 Pd at 2.90 to 3.03 Å. Pd2 has 5 Ga (3 at 2.59, 1 at 2.60 and 1 at 3.18 Å) and 8 Pd at 2.90 to 3.03 Å. Ga has 10 Pd at 2.59 to 3.18 Å. The shortest Ga–Ga distance is 3.62 Å.", "Formation energy: −0.563 eV per atom, from fcc Pd (space group Fm-3m, ferromagnetic in LAK, unlike the real metal) and α-Ga (space group Cmce).", "Magnetism: no moments. No lower state came from starting with parallel spins.", "Band gap (LAK): none, so it is a metal. The density of states at the Fermi level, averaged over about 0.1 eV, is 0.40 per eV per atom."]}, "run_times": {"this_calculation": ["VASP, LAK single point, 3 runs (12 atoms, light settings): from 7.6 min (36 k-points, spin-polarised) to 23 min (120 k-points, spin-polarised) on 4 vCPUs (AMD EPYC), summing to 40 min.", "VASP, LAK single point (12 atoms, 240 k-points): 12 min on 16 vCPUs (Intel Xeon).", "The learned potential PET-OMat, finite-difference Hessian to precondition DFT's relaxation, 2 runs (12 atoms): 7 to 11 s each on 4 vCPUs.", "VASP, LAK relaxation, 2 runs (12 atoms): 21 min (240 k-points, 5 steps) and 24 min (120 k-points, 7 steps) on 16 vCPUs (AMD EPYC).", "VASP, LAK single point with band energies (12 atoms, 240 k-points, bands at 138 k-points): 14 min on 16 vCPUs (AMD EPYC).", "Together these used 22 vCPU-hours."]}}